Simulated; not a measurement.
{"formula": "Ba7SrPd3", "space_group": "Cm", "property": "plasma frequency and Fermi velocity", "method": {"name": "r²SCAN+rVV10", "program": "The DFT code and BoltzTraP2 26.3.1", "known_error": "In our tests on 28 metals, its plasma frequencies missed the measured ones by 13% in the median and were mostly too high, most of all in the magnets Fe and FeSn, at 1.7 and 2.6 times the measured."}, "notes": ["BoltzTraP2 interpolated the bands from 2211 irreducible k-points. The sums over the Fermi surface are at 300 K, without spin–orbit coupling. The plasma frequency is Drude's, unscreened. All electrons are taken to have one mean free path λ, which isn't calculated. Correlations that make electrons heavier are left out."], "values": {"plasma_frequency_eV": 1.65, "rms_fermi_velocity_1e5_m_per_s": 3.29, "resistivity_times_mean_free_path_1e-16_ohm_m2": 62.9, "lowest_plasma_frequency_eV": 1.52, "highest_plasma_frequency_eV": 1.74, "resistivity_times_mean_free_path_along_best_axis_1e-16_ohm_m2": 57.3, "resistivity_times_mean_free_path_along_worst_axis_1e-16_ohm_m2": 71.4}, "structure": {"cell": {"a": 14.95, "b": 9.043, "c": 10.782, "beta": 133.63}, "sites": [["Ba", "2a", 0, 0, 0], ["Ba", "2a", 0.0715, 0, 0.6712], ["Ba", "2a", 0.5012, 0, 0.994], ["Ba", "4b", 0.253, 0.2445, 0.5054], ["Ba", "4b", 0.3178, 0.2429, 0.1626], ["Sr", "2a", 0.5618, 0, 0.6641], ["Pd", "2a", 0.2848, 0, 0.334], ["Pd", "4b", 0.0355, 0.2501, 0.8324]], "relaxed_in": "r²SCAN+rVV10", "starting_structure": "a calculated one from the Alexandria database"}, "ground_state": {"method": "r²SCAN+rVV10", "program": "dft", "energy_above_hull_meV_per_atom": 8, "magnetic_order": "none"}, "notes_on_the_results": {"notes": ["The plasma frequency is 1.74 eV along b, 1.67 along c and 1.52 normal to the bc plane, with a root mean square of 1.65. On their own k-mesh, these sums have 0.46 states per eV and atom at the Fermi level.", "The resistivity times λ is 57.3 × 10⁻¹⁶ Ω m² along b, 61.5 at 2° from c and 71.4 at 2° from the normal to the bc plane, with a harmonic mean of 62.9."]}, "run_times": {"this_property": ["r²SCAN+rVV10 single point with band energies, 10 runs (11 atoms, 96 k-points): from 36 s (bands at 48 k-points) to 3.0 min (bands at 1,106 k-points) on 16 vCPUs (AMD EPYC), summing to 16 min.", "BoltzTraP2, band interpolation and Boltzmann transport, 5 runs (11 atoms, 7 bands): from 2 s (48 irreducible k-points) to 19 s (2,211 irreducible k-points) on 4 vCPUs (Intel Xeon), summing to 29 s.", "Together these used 4.4 vCPU-hours."]}}